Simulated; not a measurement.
{"material": "amorphous Ti₀.₆Al₀.₄O₁.₈ on SiGe", "family": "amorphous insulators on silicon, germanium and other cubic channels", "design": {"channel": "SiGe", "host": "Ti", "guest": "Al", "share": 0.4, "nitrogen": 0}, "what": "band alignment of amorphous Ti₀.₆Al₀.₄O₁.₈ and SiGe(001), as the mean of 10 stacks", "method": "A stack is periodic, with two abrupt interfaces on SiGe(001), and has no native oxide, interlayer, hydrogen or fixed charge. The insulator has just enough extra anions to take the electrons of the faces' cut bonds. The channel is an unstrained, ordered cell of eight atoms, and not a random alloy. The insulator was melted and quenched between the faces by the learned potential PET-MAD, with every mass set to 25 u, under restraints that keep the channel whole, its back bonds free of anions, the anions apart and the film unpolarised. Then r²SCAN relaxed it for up to about eight steps at one k-point, with the channel's inner planes held, and lined up the two sides by the potentials at their atoms. The insulator's edges are medians over 6 cells of the glass alone, which PET-MAD quenched and r²SCAN relaxed. They are from PBE0 with 1/ε∞ of exact exchange, in one snapshot of PET-MAD's zero-point and 300 K vibrations. The channel's edges are HSE06's at r²SCAN's lattice, with the valence edge raised as spin–orbit coupling raises r²SCAN's. The code is our DFT code, but for the channel's lattice and spin–orbit shift and the glass's ε∞, which are VASP's. The optical permittivity is from r²SCAN in VASP.", "check_against_measurements": {"summary": "This method failed its check, against internal photoemission from one group on 12 channels and photoemission from seven groups on silicon. Between channels, a change in the insulator's conduction edge over the channel's valence edge was 0.68 eV off (root mean square), where 0.5 was allowed and predicting no change gives 0.70. A change of insulator was 0.69 eV off for electrons, against 0.64, and 0.87 for holes, against 0.92. Without silica, both were about twice as far off as predicting no change. Against internal photoemission, the conduction edges of insulators other than silica lay 0.5 eV too low on silicon, on average, and 0.5 eV too high on germanium. Barriers for holes were 0.7 eV too high on average, and Al₂O₃'s and HfO₂'s on silicon 0.9 to 2.3 eV too high. Nine of the alloy channels weren't compared, SiGe among them. The channel's gap, which the barrier for electrons subtracts, is unchecked, as are the density, the permittivity and the bonds.", "properties": {}}, "caveats": ["The potential feels no long-range field, and it sets where the ions near the interface end up, and so the interface's dipole. Melting eight pairs again in r²SCAN moved their mean barriers by up to 0.7 eV, and the standard errors leave that out.", "A stack has a gap if r²SCAN gives it over 0.3 eV at its one k-point. The others are averaged in, and the mean is unsound if they are the majority.", "By our own rule, a cell is partly crystallised if its cations' strongest Bragg peak is over half a perfect crystal's. Glassy ones have 0.15 to 0.4 of it, and some lie between.", "The hybrid's gaps of these glasses can miss those of real films by about 2 eV either way. Silica's is 9.9 eV against a measured 8.9 (Afanas'ev and Stesmans, 2000)."], "percent_of_stacks_with_a_gap": 80.0, "channel_gap_ev": 0.881, "values": {"electron_barrier_ev": 0.784, "hole_barrier_ev": 3.682, "insulator_gap_ev": 5.346, "density_g_cm3": 3.137, "optical_permittivity": 3.793}, "standard_errors_of_sampling": {"electron_barrier_ev": 0.113, "hole_barrier_ev": 0.131, "insulator_gap_ev": 0.164, "density_g_cm3": 0.068, "optical_permittivity": 0.108}, "standard_deviation_between_stacks_ev": 0.27, "with_the_glass_edges_from": {"r2scan": {"electron_barrier_ev": -0.073, "hole_barrier_ev": 2.557}, "hse06": {"electron_barrier_ev": 0.43, "hole_barrier_ev": 3.282}, "dielectric_dependent_pbe0_at_rest": {"electron_barrier_ev": 0.869, "hole_barrier_ev": 3.778}}, "partly_crystallised_but_counted_with_the_rest": {"stacks": "0 of 10", "cells_of_the_glass": "0 of 6"}, "definitions": "The barrier for holes is the channel's valence edge less the insulator's, and that for electrons is the insulator's conduction edge less the channel's. By our own rule, the glass's valence edge passes over one filled level for every 20 anions, which in oxides usually puts it 0.2 to 0.7 eV under the highest, and with nitrogen can put it further. Its conduction edge passes over up to as many empty levels that are spread over fewer than ten atoms.", "run_times": ["r²SCAN and HSE06 on the channel's crystal in our DFT code (8 atoms): 40 s on 16 vCPUs (AMD EPYC).", "melt, quench and vibrations of the glass with PET-MAD, 6 runs (112 atoms): 2,667 to 2,996 s each on 4 vCPUs (AMD EPYC).", "r²SCAN relaxation of the glass in our DFT code, 6 runs (112 atoms): 187 to 575 s each on 16 vCPUs (AMD EPYC, Intel Xeon).", "levels of the glass in our DFT code, once with HSE06 and twice with dielectric-dependent PBE0, 6 runs (112 atoms): 313 to 1,207 s each on 16 vCPUs (AMD EPYC, Intel Xeon).", "melt and quench of the insulator on the channel with PET-MAD, 10 runs (230 atoms): 1,176 to 1,997 s each on 16 vCPUs (AMD EPYC).", "r²SCAN relaxation of the stack in our DFT code, 10 runs (230 atoms): 217 to 369 s each on 16 vCPUs (AMD EPYC, Intel Xeon)."]}